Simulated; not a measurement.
{"formula": "Ba3SrCa2W2O12", "space_group": "P1", "property": "Pockels effect", "method": {"name": "r²SCAN perturbation theory for χ⁽²⁾, the Raman tensors, the Born charges and the vibrations at Γ, in a clamped cell at 0 K and at low optical frequency", "program": "The DFT code, with our own scripts for combining those by Veithen, Gonze and Ghosez's formula", "known_error": "The error of these figures isn't known, since our tests against measurement counted no such run."}, "notes": ["The values leave out spin–orbit coupling.", "The remaining notes are on the crystal's structure and ground state.", "In a wide-gap oxide of Ti, V, Nb, Ta, Mo or W, the gap in r²SCAN is typically 0 to 15% below the measured edge of absorption, by our tests."], "caution": "Some of these results are doubtful; see the notes after them.", "structure": {"cell": {"a": 5.899, "b": 5.933, "c": 10.186, "alpha": 73.31, "beta": 73.38, "gamma": 60.28}, "sites": [["Ba", "1a", 0, 0, 0], ["Ba", "1a", 0.2483, 0.2528, 0.2497], ["Ba", "1a", 0.5037, 0.498, 0.4997], ["Sr", "1a", 0.7371, 0.7574, 0.7556], ["Ca", "1a", 0.3742, 0.3765, 0.8724], ["Ca", "1a", 0.8753, 0.8751, 0.3777], ["W", "1a", 0.1252, 0.1252, 0.6278], ["W", "1a", 0.6261, 0.6258, 0.123], ["O", "1a", -0.0036, 0.455, 0.501], ["O", "1a", 0.0731, 0.9653, 0.5067], ["O", "1a", 0.1542, 0.3104, 0.745], ["O", "1a", 0.2762, 0.7945, 0.7516], ["O", "1a", 0.2724, 0.7233, 0.2272], ["O", "1a", 0.4852, 0.0343, 0.5312], ["O", "1a", 0.5022, 0.956, -0.0042], ["O", "1a", 0.5616, 0.4726, 1.0036], ["O", "1a", 0.6925, 0.7811, 0.2413], ["O", "1a", 0.7498, 0.2914, 0.2473], ["O", "1a", 0.7749, 0.1886, 0.7291], ["O", "1a", 0.9816, 0.5292, 0.0221]], "relaxed_in": "r²SCAN", "starting_structure": "a calculated one from the Materials Project"}, "values": {"largest_r_pm_per_V": null, "largest_n3r_pm_per_V": null, "largest_n3r_over_the_permittivity_along_the_field_pm_per_V": null}, "ground_state": {"method": "r²SCAN", "program": "dft", "energy_above_hull_meV_per_atom": 8, "magnetic_order": "none"}, "notes_on_the_results": {"notes": ["This run failed a check, so its figures are only in these notes, as calculated, and aren't given as values. The polar vibrations' springs are so weak, above all that of the one at 50 cm⁻¹, that an error of 0.06 eV/Å² in the force constants could change the result by more than a quarter. That vibration's kinetic energy is 83% O and 14% Sr.", "The electrons' response keeps r²SCAN's own gap, which is about 3.5 eV on its k-mesh, though a mesh can miss the band edges. The cell is clamped, as above its acoustic resonances, so the part that a piezoelectric strain adds is left out.", "r in pm/V, with its electrons' and its ions' parts in brackets, and x along a and y in the plane of a and b: r₁₃ = +1.11 (−0.04, +1.16), r₁₁ = −1.03 (+0.03, −1.06), r₃₁ = +0.75 (+0.02, +0.73), r₄₁ = −0.66 (−0.01, −0.65), r₄₂ = −0.64 (−0.06, −0.58), r₃₃ = −0.54 (+0.15, −0.68), and the other independent entries are smaller.", "The largest coefficient for any polarisation of the light and direction of the field is 1.64 pm/V, for light polarised at θ = 84° from z and φ = 162° from x, and a field at θ = 50° from z and φ = 172° from x. The clamped permittivity along that field is 28.1.", "Of that coefficient, taken as positive, the electrons give 0.00 pm/V and the ions +1.64. The ions' largest parts come from the vibrations at 50 cm⁻¹ (+1.12 pm/V, with its kinetic energy 83% on O and 14% on Sr), 107 cm⁻¹ (−0.77 pm/V, with 73% on Ba, 12% on O and 12% on W) and 60 cm⁻¹ (+0.50 pm/V, with 89% on O). An assumed error of 0.06 eV/Å² in the force constants could change the largest r by about 0.58 pm/V.", "The electrons' refractive index n at low frequency is 2.030 for light polarised at θ = 50° from z and φ = 33° from x; 2.031 at θ = 42° from z and φ = −171° from x; 2.038 at θ = 78° from z and φ = −67° from x (x lies along a, and z is normal to a and b). A field E changes the refractive index n by −n³rE/2.", "The product n³r reaches 13.8 pm/V, for about the same light and field as r.", "The ratio of n³r to the clamped permittivity along the field reaches 0.52 pm/V, for light polarised at θ = 83° from z and φ = 158° from x, and a field at θ = 67° from z and φ = 159° from x. There n is 2.034, the clamped permittivity is 25.0, and r is 1.55 pm/V, of which the electrons give +0.04 pm/V and the ions +1.51. The ions' largest parts come from the vibrations at 50 cm⁻¹ (+0.78 pm/V, with its kinetic energy 83% on O and 14% on Sr) and 107 cm⁻¹ (−0.55 pm/V, with 73% on Ba, 12% on O and 12% on W). An assumed error of 0.06 eV/Å² in the force constants could change the r in the largest n³r over the permittivity by about 0.43 pm/V."]}, "run_times": {"this_property": ["r²SCAN DFPT Raman tensors and χ⁽²⁾ with their ground state (20 atoms, 18 k-points, 32-point k-mesh for the density and further k-points of its own for the field's response): 98 s on 16 vCPUs (AMD EPYC).", "r²SCAN DFPT Γ-point phonons, permittivity and Born charges with their ground state (20 atoms, 32 k-points, further k-points of its own for the field's response): 5.9 min on 4 vCPUs (Intel Xeon Platinum 8375C).", "Together these used 50 vCPU-minutes."]}}